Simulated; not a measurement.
{"formula": "KFeAlH6", "space_group": "P312", "property": "band gap under pressure", "method": {"name": "r²SCAN, from cells of slightly less and more volume with the shape and atoms relaxed, at 0 K", "program": "dft", "known_error": "In our tests of r²SCAN on nine mostly stiff crystals without moments, the gap's dE/d ln V was on average 1.0 eV from the measured one and its dE/dP 7 meV per GPa, though a soft crystal's error per GPa can be many times that."}, "notes": ["The remaining notes are on the crystal's structure and ground state.", "The gap in r²SCAN is typically 20 to 30% too narrow, by our tests."], "caution": "Some of these results are doubtful; see the notes after them.", "values": {"gap_slope_with_pressure_meV_per_GPa": 15.2, "gap_slope_with_log_volume_eV": -0.69, "least_direct_gap_slope_with_log_volume_eV": -0.77, "hydrostatic_bulk_modulus_GPa": 45.2}, "structure": {"cell": {"a": 4.295, "c": 5.839}, "sites": [["K", "1a", 0, 0, 0], ["Fe", "1d", "1/3", "2/3", 0.5], ["Al", "1f", "2/3", "1/3", 0.5], ["H", "6l", 0.0391, 0.3821, 0.3328]], "relaxed_in": "r²SCAN", "starting_structure": "a calculated one from the Alexandria database"}, "ground_state": {"method": "r²SCAN", "program": "dft", "energy_above_hull_meV_per_atom": 0, "band_gap_eV": 1.77, "magnetic_order": "none"}, "notes_on_the_results": {"notes": ["With 2% less and more volume (steps of 0.02 in ln V), and the shape and atoms relaxed, the pressure changes by +0.96 and −0.85 GPa, which is a bulk modulus of 45.2 GPa. Each 1% of volume changes a by 0.23% and c by 0.55%.", "The r²SCAN gap changes by +12 meV when squeezed and by −15 meV when stretched, so dE/d ln V is −0.69 eV and dE/dP is 15.2 meV per GPa.", "The least direct gap changes by +14 meV when squeezed and by −17 meV when stretched, so its dE/d ln V is −0.77 eV and its dE/dP is 17.1 meV per GPa.", "A slope of under 1 eV in the volume is within the method's error, so even its sign is unsure."]}, "run_times": {"this_property": ["r²SCAN relaxation in a fixed cell, 5 runs (9 atoms, 375 k-points): from 10 s (2 steps) to 17 s (3 steps) on 4 vCPUs (Intel Xeon), summing to 70 s.", "r²SCAN single point with band energies, 3 runs (9 atoms, 108 k-points, bands at 54 k-points): 9 s each on 4 vCPUs (Intel Xeon), summing to 27 s.", "Together these used 6.5 vCPU-minutes."]}}